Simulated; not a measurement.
{"formula": "Mg2NiPdGe2", "space_group": "Ibam", "property": "band gap", "method": {"name": "HSE06, without phonons or spin–orbit coupling", "program": "dft", "known_error": "In our tests HSE06 closed several narrow gaps, of up to 0.3 eV, and an optical one of 0.75 eV. A zero can also be false where the real crystal has a lower symmetry."}, "structure": {"cell": {"a": 5.708, "b": 12.301, "c": 5.688}, "sites": [["Mg", "8j", 0.2411, 0.3415, 0], ["Ni", "4a", 0, 0, 0.25], ["Pd", "4b", 0.5, 0, 0.25], ["Ge", "8j", 0.2247, 0.119, 0]], "relaxed_in": "r²SCAN", "starting_structure": "a calculated one from the Alexandria database"}, "values": {"band_gap_eV": 0.0}, "ground_state": {"method": "r²SCAN", "program": "dft", "energy_above_hull_meV_per_atom": 55, "band_gap_eV": 0.0, "magnetic_order": "none"}, "run_times": {"this_property": ["HSE06 single point with band energies (12 atoms, 75 k-points, bands at 9 k-points): 35 s on 16 vCPUs (AMD EPYC)."]}}